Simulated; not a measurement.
{"formula": "PrAgAs2", "space_group": "Pnma", "property": "electric field gradients and quadrupole couplings", "method": {"name": "r²SCAN", "program": "our DFT code", "known_error": "In our tests on 74 crystals, 83 quadrupole couplings of various elements lay typically 10% from the measured ones, and within 25% four times in five, though small ones can be far off."}, "notes": ["The gradients are for atoms at rest. Vzz is the tensor's principal value of largest size. A coupling is the size of eQVzz/h, for the isotope's tabulated quadrupole moment Q (Stone, IAEA, INDC(NDS)-0833, 2021). A site's number counts its element's sites in the structure's order.", "In our tests on five metals of lanthanides with 4f in the core, each relaxed in both codes, our DFT code's and VASP's gradients at atoms other than the lanthanide and Pt differed by up to a quarter, and small ones and their asymmetries by more.", "Any hyperfine field from the 4f moments of Pr is left out.", "The remaining notes are on the crystal's structure and ground state.", "Pr is calculated as trivalent, with its 4f electrons held in the core, so their moment and levels are left out. Its PAW file is pslibrary's, regenerated with an added f projector that was set by agreement with VASP."], "caution": "Some of these results are doubtful; see the notes after them.", "structure": {"cell": {"a": 21.475, "b": 4.046, "c": 4.104}, "sites": [["Pr", "4c", 0.1153, 0.25, 0.2235], ["Ag", "4c", 0.2502, 0.25, 0.722], ["As", "4c", 0.002, 0.25, 0.6958], ["As", "4c", 0.3371, 0.25, 0.2228]], "relaxed_in": "r²SCAN", "starting_structure": "a measured one from the Crystallography Open Database"}, "values": {"sites": {"Pr": {"Vzz_1e21_V_per_m2": null}, "Ag": {"Vzz_1e21_V_per_m2": 0.19, "asymmetry": 0.24}, "As1": {"Vzz_1e21_V_per_m2": -30.9, "asymmetry": 0.35, "Vzz_axis": "along a", "isotope": "75As", "quadrupole_coupling_size_MHz": 232, "highest_NQR_line_MHz": 119}, "As2": {"Vzz_1e21_V_per_m2": 10.6, "asymmetry": 0.07, "Vzz_axis": "along a", "isotope": "75As", "quadrupole_coupling_size_MHz": 80.1, "highest_NQR_line_MHz": 40.1}}}, "ground_state": {"method": "r²SCAN", "program": "our DFT code", "energy_above_hull_meV_per_atom": 0, "magnetic_order_without_4f_moments": "none"}, "notes_on_the_results": {"notes": ["In 10²¹ V/m², Vzz comes out as +5.75 (asymmetry 0.35) at Pr. That isn't given as a value, since the 4f electrons are frozen as a round shell, which leaves out their own gradient.", "By Löwdin's projections, As1's p orbital along the axis of Vzz holds 1.45 electrons, and the two across it 1.00 each on average; As2's p orbital along the axis of Vzz holds 1.32 electrons, and the two across it 1.37 each on average. These counts move charge from anions to cations, so they compare only between sites with like neighbours, and to about 0.03 electron. In our tests such counts followed large changes of a gradient, but not always those of about 10%.", "At Ag, a coarser mesh of k-points may change the gradient by up to a quarter, or by 0.04 × 10²¹ V/m² where it is small."]}, "run_times": {"this_property": ["Our DFT code, r²SCAN single point with electric field gradients, 2 runs (16 atoms): 21 s (280 k-points) and 27 s (528 k-points) on 16 vCPUs (AMD EPYC).", "Our DFT code, r²SCAN single point (16 atoms, 280 k-points): 33 s on 16 vCPUs (AMD EPYC).", "Together these used 22 vCPU-minutes."]}}